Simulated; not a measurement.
{"formula": "La4PtTeSe2", "space_group": "P2/m", "property": "Bader charges", "method": {"name": "r²SCAN+rVV10, with Bader's analysis of the density", "program": "our DFT code", "known_error": "In our tests on over 100 crystals, our DFT code's and VASP's mean charges of an element differed by 0.01 e in the median, and by about 0.3 e at most, in perchlorates, where our DFT code's match a calculation with all the electrons."}, "notes": ["Sites are numbered by element in the order of the structure's list, and are given only where an element's atoms differ by 0.05 e or more.", "A Bader charge is not an oxidation state: in a salt it's usually smaller, and in an alloy it also counts how the atoms share the space.", "Our own script averages the atoms' charges, and gives any maximum of the density on a bond between two like atoms of a non-metal or metalloid to those atoms.", "Electrons between the atoms, as in an electride, count as an atom's unless the density has a maximum there.", "The values leave out spin–orbit coupling."], "values": {"mean_charges_e": {"La": 1.57, "Pt": -1.97, "Te": -1.39, "Se": -1.45}, "charges_of_unlike_sites_e": {"Se1": -1.49, "Se2": -1.41}, "mean_basin_volumes_Å3": {"La": 23.4, "Pt": 36.5, "Te": 39.6, "Se": 33.8}}, "structure": {"cell": {"a": 7.624, "b": 4.281, "c": 7.715, "beta": 109.59}, "sites": [["La", "2m", 0.2651, 0, 0.7613], ["La", "2n", 0.235, 0.5, 0.2251], ["Pt", "1a", 0, 0, 0], ["Te", "1f", 0, 0.5, 0.5], ["Se", "1e", 0.5, 0.5, 0], ["Se", "1g", 0.5, 0, 0.5]], "relaxed_in": "r²SCAN+rVV10", "starting_structure": "a calculated one from the Alexandria database"}, "ground_state": {"method": "r²SCAN+rVV10", "program": "our DFT code", "energy_above_hull_meV_per_atom": 53, "magnetic_order": "none"}, "run_times": {"this_property": ["Our DFT code, r²SCAN+rVV10 single point with Bader charges (8 atoms, 384 k-points): 12 s on 16 vCPUs (AMD EPYC)."]}}